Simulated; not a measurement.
{"formula": "GaAl2P3", "space_group": "Cc", "property": "point defect", "of": {"defect": "Al vacancy", "site": ["Al", "4a", 0.4996, 0.0834, 0.5]}, "method": {"name": "r²SCAN supercell at one k-point, searched from several starting structures in PBEsol, corrected for its size, and set against HSE06's band edges", "program": "VASP 6.6.1, with our DFT code for the band edges and the permittivity, and pydefect 0.10.1 for the correction", "known_error": "This sort of defect wasn't checked systematically, but donors' levels deeper than 0.1 eV were 0.4 eV from measured ones on average, and anion vacancies' 0.6 eV; formation energies were 0.5 eV off for Schottky and Frenkel pairs, nearly all in halides, and a like calculation of neutral oxygen vacancies was 0.8 eV off."}, "notes": ["At a charge of −1 or above, the vacancy's holes can bond the anions around it in many ways. So further starting structures brought those anions together, or moved one towards the empty site. The most promising new structures, if any, were also relaxed in r²SCAN, and count where it finds them clearly lower. A still lower one isn't ruled out.", "The remaining notes are on the crystal's structure and ground state.", "The gap in r²SCAN is typically 20 to 30% too narrow, by our tests."], "structure": {"cell": {"a": 6.702, "b": 11.606, "c": 6.701, "beta": 109.48}, "sites": [["Ga", "4a", 0, 0.083, 0], ["Al", "4a", 0.0002, 0.2499, 0.5001], ["Al", "4a", 0.4996, 0.0834, 0.5], ["P", "4a", 0.3749, 0.4168, 0.1252], ["P", "4a", 0.3752, 0.2503, 0.6251], ["P", "4a", 0.3749, 0.0834, 0.125]], "relaxed_in": "r²SCAN", "starting_structure": "a calculated one from the Alexandria database"}, "values": {"host_band_gap_eV": 2.29, "stable_charges": [3, 1, -1, -2, -3], "further_charges_may_be_stable": true, "transition_levels": [{"charges": "+3/+1", "above_valence_band_eV": 0.49, "below_conduction_band_eV": 1.8}, {"charges": "+1/-1", "above_valence_band_eV": 1.11, "below_conduction_band_eV": 1.18}, {"charges": "-1/-2", "above_valence_band_eV": 1.38, "below_conduction_band_eV": 0.91}, {"charges": "-2/-3", "above_valence_band_eV": 1.71, "below_conduction_band_eV": 0.58}], "formation_energy_with_fermi_level_at_valence_band_top_eV": {"+3": 1.51, "+2": 2.09, "+1": 2.5, "0": 4.11, "-1": 4.73, "-2": 6.11, "-3": 7.82}, "formation_energy_with_fermi_level_in_mid_gap_eV": 3.58, "growth_for_these_energies": {"favours_the_defect": "most", "chemical_potentials_from_elements_at_0_K_eV": {"Al": -1.49}, "in_equilibrium_with": ["elemental P", "solid AlP from the Materials Project"]}, "opposite_growth": {"chemical_potentials_from_elements_at_0_K_eV": {"Al": -0.44}, "in_equilibrium_with": ["elemental Ga", "solid AlP from the Materials Project", "solid GaP from the Materials Project"], "adds_to_formation_energy_eV": 1.05}, "unpaired_electrons": {"+3": 0, "+1": 0, "-1": 2, "-2": 1, "-3": 0}, "capture_of_a_carrier": {"charge_before": -2, "captures": "hole", "zero_phonon_line_eV": 1.38, "relaxation_energy_eV": 0.19, "mean_phonon_energy_meV": 30, "huang_rhys_factor": null, "classical_barrier_to_nonradiative_capture_eV": null, "emission_peak_if_radiative_eV": 1.19, "emission_width_at_300_K_eV": 0.25}}, "ground_state": {"method": "r²SCAN", "program": "our DFT code", "energy_above_hull_meV_per_atom": 3, "magnetic_order": "none"}, "notes_on_the_results": {"notes": ["Charges from +3 to −3 were calculated, in a supercell of 48 atoms whose images lie 10.2 Å apart. There, at one mean-value k-point, away from Γ, VASP relaxed about 46 defect structures with PBEsol, and then, with r²SCAN, the best at each charge that the defect held. A relaxation stops, often at its first step in the second functional, once it is predicted to gain under 4 meV more in the first or 8 meV in the second, and that gain is counted. One that runs out of steps may have up to 50 meV left. The size correction (after Kumagai and Oba) uses a static permittivity of 10.1. Of two sites it is on the one that is lowest at a charge of −3, by 0.00 eV in PBEsol. Its other charges were started only there, and on another site its levels may differ.", "Aligned by the mean electrostatic potential, HSE06's valence-band top lies 0.30 eV below r²SCAN's, and its conduction-band bottom 0.07 eV above r²SCAN's, whose gap is 1.93 eV with the supercell's settings. Unless it is said below, a deep level stays put while those edges move, so its depth changes by that edge's shift.", "The level (+3/+1) takes more than one electron at once, but there the charge +2 lies 0.08 eV higher, so near that a negative U isn't shown. The level (+1/−1) takes more than one electron at once (negative U), and there the charge 0 lies 0.49 eV higher.", "At a charge of −3, its 4 nearest P (at first 2.37 Å away) move about 0.15 Å inwards. At a charge of −2, with one unpaired electron and 45% of the atoms' spin on one P, its 4 nearest P (at first 2.37 Å away) move about 0.15 Å inwards. At a charge of −1, with two unpaired electrons and 57% of the atoms' spin on two P, its 4 nearest P (at first 2.37 Å away) move by up to 0.2 Å inwards. At a charge of +1, one P atom nearby moves 2.4 Å, into the empty site, and then has 3 P at 2.27 Å. At a charge of +3, one P atom nearby moves 2.3 Å, into the empty site, and then has 3 P at 2.26 Å.", "These energies put the crystal 3 meV per atom above its competing phases of other formulas, which is within the functional's error, so it is taken as level with them, which narrows the chemical potentials' range or fixes them.", "At a charge of −2 the defect can capture a hole from the valence-band top, which frees 1.38 eV. The atoms then move, by 2.0 amu^½ Å in mass-weighted distance, and give 0.19 eV to phonons, so the emission peaks at 1.19 eV. Of that relaxation, 0.05 eV is the correction for the cell's size, mostly for the ions' polarisation beyond it. The motion and its forces are only those within the cell. By the forces that set off that motion, the phonons' mean energy is 30 meV. That makes the band 0.18 eV wide at half its height in the cold, and 0.25 eV at 300 K. The classical barrier to capture and the Huang–Rhys factor are too sensitive to the small forces that were left on the initial structure to be given. Any error in HSE06's gap passes into these energies. Stiff modes rule the phonons' mean energy, so a Huang–Rhys factor made from it would be a lower bound. In our tests in GaN, this method's emission peaks were 0.15 to 0.9 eV too low.", "Where this defect's charge is +3, an atom has left its site, or a carrier lies some way off, so the defect has no clear centre. The size correction's point charge is then put at whichever of several places, among the defect's parts, makes the correction largest. One point charge describes so extended a defect only roughly, so that energy and its levels are less sure.", "The size correction reaches 2.3 eV, so the energy at a charge of −3 is less sure. Each charge's spin was chosen at a k-point that splits degenerate levels, and in PBEsol unless another came close there, so a higher one may be the true one. At a charge of +1 and +3 it has in effect become P on Al's site beside a vacancy of P. No barrier to that change was calculated, so a plain vacancy may persist, with other levels. Only the nearest neighbours are listed, so longer bonds may be left out."]}, "run_times": {"this_property": ["Our DFT code, r²SCAN single point (12 atoms, 36 k-points): 8 s on 4 vCPUs (AMD EPYC).", "Our DFT code, HSE06 single point with band energies (12 atoms, 36 k-points, bands at 2 k-points): 63 s on 16 vCPUs (AMD EPYC).", "Our DFT code, r²SCAN single point with band energies (12 atoms, 84 k-points, bands at 4 k-points): 11 s on 4 vCPUs (AMD EPYC).", "Our DFT code, r²SCAN DFPT Γ-point phonons, permittivity and Born charges with their ground state (12 atoms, 4×4×4 k-mesh, 6×6×6 k-mesh for the density and further k-points of its own for the field's response): 83 s on 16 vCPUs (AMD EPYC).", "pydefect, finite-size charge corrections, 53 runs: 1 to 4 s each on 4 vCPUs, summing to 2.1 min.", "Its runs, timed or not, include those on the perfect crystal, and any on an element, but not those behind its hull of competing phases."]}}